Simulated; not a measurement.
{"formula": "PtAuGe3", "space_group": "C2/m", "property": "Bader charges", "method": {"name": "r²SCAN, with Bader's analysis of the density", "program": "our DFT code", "known_error": "In our tests on over 100 crystals, our DFT code's and VASP's mean charges of an element differed by 0.01 e in the median, and by about 0.3 e at most, in perchlorates, where our DFT code's match a calculation with all the electrons."}, "notes": ["Sites are numbered by element in the order of the structure's list, and are given only where an element's atoms differ by 0.05 e or more.", "A Bader charge is not an oxidation state: in a salt it's usually smaller, and in an alloy it also counts how the atoms share the space.", "Our own script averages the atoms' charges, and gives any maximum of the density on a bond between two like atoms of a non-metal or metalloid to those atoms.", "Electrons between the atoms, as in an electride, count as an atom's unless the density has a maximum there.", "The values leave out spin–orbit coupling."], "structure": {"cell": {"a": 12.724, "b": 3.716, "c": 8.169, "beta": 97.1}, "sites": [["Pt", "4i", 0.1487, 0, 0.3229], ["Au", "4i", 0.3433, 0, 0.1634], ["Ge", "4i", 0.0997, 0, 0.0215], ["Ge", "4i", 0.2103, 0, 0.6284], ["Ge", "4i", 0.4751, 0, 0.6454]], "relaxed_in": "r²SCAN", "starting_structure": "a calculated one from the Alexandria database"}, "values": {"mean_charges_e": {"Pt": -0.9, "Au": -0.54, "Ge": 0.48}, "charges_of_unlike_sites_e": {"Ge1": 0.43, "Ge2": 0.5, "Ge3": 0.5}, "mean_basin_volumes_Å3": {"Pt": 21.6, "Au": 23.0, "Ge": 17.1}}, "ground_state": {"method": "r²SCAN", "program": "our DFT code", "energy_above_hull_meV_per_atom": 68, "magnetic_order": "none"}, "run_times": {"this_property": ["Our DFT code, r²SCAN single point with Bader charges (10 atoms, 480 k-points): 20 s on 16 vCPUs (AMD EPYC)."]}}